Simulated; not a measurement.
{"formula": "Sc4W2Sn3C3", "space_group": "C2/c", "property": "electric field gradients and quadrupole couplings", "method": {"name": "r²SCAN", "program": "dft", "known_error": "In our tests on 74 crystals, 83 quadrupole couplings of various elements lay typically 10% from the measured ones, and within 25% four times in five, though small ones can be far off."}, "notes": ["The gradients are for atoms at rest. Vzz is the tensor's principal value of largest size. A coupling is the size of eQVzz/h, for the isotope's tabulated quadrupole moment Q (Stone, IAEA, INDC(NDS)-0833, 2021). A site's number counts its element's sites in the structure's order.", "Spin–orbit coupling is left out, which can move the gradients at and beside W and Sn. In our tests it moved some heavy elements' by next to nothing, and Bi's in Bi₂Se₃ by over half.", "We haven't compared a gradient at W with measurement, so the known error doesn't cover it."], "caution": "Some of these results are doubtful; see the notes after them.", "values": {"sites": {"Sc1": {"Vzz_1e21_V_per_m2": 1.51, "asymmetry": 0.4, "Vzz_axis": "at 78° to its shortest bond (to C)", "isotope": "45Sc", "quadrupole_coupling_size_MHz": 8.06, "highest_NQR_line_MHz": 1.7}, "Sc2": {"Vzz_1e21_V_per_m2": 1.18, "asymmetry": 0.41, "Vzz_axis": "at 31° to its shortest bond (to C)", "isotope": "45Sc", "quadrupole_coupling_size_MHz": 6.27, "highest_NQR_line_MHz": 1.32}, "W": {"Vzz_1e21_V_per_m2": 14.4, "asymmetry": 0.46}, "Sn1": {"Vzz_1e21_V_per_m2": -25.8, "asymmetry": 0.29}, "Sn2": {"Vzz_1e21_V_per_m2": -27.5, "asymmetry": 0.17}, "C1": {"Vzz_1e21_V_per_m2": -1.05, "asymmetry": 0.66}, "C2": {"Vzz_1e21_V_per_m2": -0.59, "asymmetry": 0.53}}}, "structure": {"cell": {"a": 9.836, "b": 5.712, "c": 14.387, "beta": 102.94}, "sites": [["Sc", "8f", 0.1117, 0.0738, 0.0876], ["Sc", "8f", 0.2162, 0.0896, 0.4123], ["W", "8f", 0.0662, 0.4104, 0.9262], ["Sn", "4e", 0, 0.8859, 0.25], ["Sn", "8f", 0.1541, 0.4315, 0.2487], ["C", "4c", 0.25, 0.25, 0], ["C", "8f", 0.0781, 0.2651, 0.5]], "relaxed_in": "r²SCAN", "starting_structure": "a calculated one from the Open Quantum Materials Database"}, "ground_state": {"method": "r²SCAN", "program": "dft", "energy_above_hull_meV_per_atom": 0, "magnetic_order": "none"}, "notes_on_the_results": {"notes": ["At W, Sn1, Sn2, C1 and C2, a coarser mesh of k-points may change the gradient by up to a quarter, or by 0.04 × 10²¹ V/m² where it is small."]}, "run_times": {"this_property": ["r²SCAN single point with electric field gradients, 2 runs (24 atoms): 15 s (243 k-points) and 26 s (484 k-points) on 16 vCPUs (AMD EPYC)."]}}